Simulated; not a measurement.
{"formula": "TiV2Cr", "space_group": "P4/mmm", "property": "optical response and colour of a metal", "method": {"name": "r²SCAN", "program": "dft", "known_error": "In our tests on 21 metals, its reflectance near 633 nm missed the measured one by 4 percentage points in the median, but by 19 to 28 in copper, TiN and AuAl₂, and in an earlier test by 38 in VN."}, "notes": ["The spectrum is that of independent particles, without local fields or spin–orbit coupling. The free electrons' damping isn't calculated, but taken as 0.1 eV. The transitions between bands are smeared by 0.1 eV, and their lifetimes, which would smooth peaks and dips, are left out.", "A reflectance is a flat surface's at normal incidence, and the colour is that of its mirror reflection in daylight. They and ε are means over polarisations. The film is free-standing and has that mean ε, and the sunlight is AM1.5G. The sphere is far smaller than the wavelength, and a value for a range is a mean over photon energy. The dip is the lowest clear local minimum from 390 to 750 nm, and its place is only rough.", "These are the figures of the magnetic order that is given, and can change much with that order. The plasma energy and colour can be far off if the moments are false.", "The lowest plasmon is taken as the first energy at which ε₁ rises through zero with an ε₂ under 2, or under 5 if that zero is sharp. The strongest peak of energy loss can lie far higher. Over 8 eV ε₁ often grazes zero, so the plasmon can be many eV wide, and another zero could have counted. Its energy hasn't been tested against measurement.", "The remaining notes are on the crystal's structure and ground state.", "r²SCAN puts the magnetic metals Cr, Fe and Co too low in energy beside many of their compounds, so one that has been made can seem unstable, most of all where that element is among its competing phases.", "r²SCAN can give a metal moments that are too large, or that the real one lacks, and can choose the wrong order."], "values": {"unscreened_plasma_energy_of_free_electrons_eV": 5.04, "least_unscreened_plasma_energy_over_polarisations_eV": 4.44, "polarisation_of_plasmon_and_onset": "across c", "lowest_plasmon_eV": 9.89, "interband_onset_eV": null, "reflectance_percent": {"450 nm": 53, "550 nm": 52, "633 nm": 48, "650 nm": 48}, "permittivity_at_633_nm": {"ε1": 8.9, "ε2": 20}, "dip_in_reflectance": {"wavelength_nm": 620, "reflectance_percent": 48}, "interband_ε2": {"0.5 eV": 54, "0.75 eV": 38, "1 eV": 23, "1.25 eV": 19, "1.5 eV": 17, "2 eV": 19, "3 eV": 26, "5 eV": 7.8}, "colour_CIELAB": {"L*": 77, "a*": -1, "b*": -3, "C*": 3}, "sunlight_absorbed_by_an_opaque_piece_percent": 43, "daylight_through_a_10_nm_film_percent": 19, "width_of_hyperbolic_range_eV": 0.0, "absorption_of_a_small_sphere_in_water_um2_per_um3": {"400 to 700 nm": 9.1, "700 to 1350 nm": 6.2}, "mean_interband_ε2_from_800_to_2500_nm": 28}, "structure": {"cell": {"a": 3.021, "c": 6.238}, "sites": [["Ti", "1a", 0, 0, 0], ["V", "2h", 0.5, 0.5, 0.2733], ["Cr", "1b", 0, 0, 0.5]], "relaxed_in": "r²SCAN", "starting_structure": "a calculated one from the Alexandria database"}, "ground_state": {"method": "r²SCAN", "program": "dft", "energy_above_hull_meV_per_atom": 82, "magnetic_order": "ferrimagnetic"}, "notes_on_the_results": {"notes": ["The free electrons' plasma energy is 5.04 eV (5.3 across c and 4.4 along c). The plasmon is given for light polarised across c, where the crystal conducts best. That polarisation's ε₁ first rises through zero at 1.41 eV, but with an ε₂ of 16 that is too damped to count as a plasmon. The lowest zero that is sharp, or has little loss, is the plasmon at 9.89 eV.", "Up to 8 eV, the mean ε₂ of the transitions between bands has local peaks of 27 at 3.2 eV and 4.5 at 7.3 eV. For light polarised across c, the ε₂ of the transitions between bands is already over 1 at 0.3 eV, the lowest energy that is looked at, so no onset is given. A clear window, in which it stays under 1 just above the plasmon, is looked for only where the plasmon lies under 5 eV.", "At 633 nm, depending on the polarisation, it reflects 47% across c and 51% along c, a contrast of 4 points.", "The absorption of a small sphere of it in water has no strong, clear peak between 0.5 and 5 eV, but rises to 45 μm² per μm³ by 5 eV. The sphere's plasmon needs ε₁ near −3.5 and a small ε₂.", "From 1.06 eV to 1.40 eV, ε₁ is negative for one polarisation and positive for another. But to count as hyperbolic it has to be larger in size than ε₂ in both, and no such range is 0.05 eV wide. Within that stretch it comes nearest at 1.37 eV, where ε is −1.7 + 16i across c and 2.2 + 23i along c."]}, "run_times": {"this_property": ["r²SCAN single point with independent-particle optics (4 atoms, 3,584 k-points, 1,792-point k-mesh for the optics, 67 bands, k·p interpolation between the k-points, spin-polarised): 3.0 min on 4 vCPUs (Intel Xeon)."]}}